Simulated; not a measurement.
{"formula": "Bi2ZnB2O7", "space_group": "Pba2", "property": "an insulator's optical gap, which is its quasiparticle gap less the exciton's binding", "method": {"name": "G₀W₀ with the Bethe–Salpeter equation, starting from the crystal as relaxed in r²SCAN", "program": "dft", "as_run": ["Optical gap by G₀W₀ and the Bethe–Salpeter equation, in the DFT code, from r²SCAN's states on its structure from r²SCAN. Spin–orbit coupling, phonons and the ions' screening are left out. G₀W₀'s gap includes the effect of the self-energy's off-diagonal terms."], "by_quantity": ["optical gap: G₀W₀ and the Bethe–Salpeter equation, for the lowest exciton, which may be dark or indirect; estimated for the indirect exciton, with the direct one at 4.16 eV"], "in_general": "The lowest singlet exciton's binding energy is taken off G₀W₀'s gap from r²SCAN. Spin–orbit coupling, phonons and the ions' screening are left out. The result missed 45 measured optical gaps above 3 eV by 0.4 eV on average, against HSE06's 0.8. It averaged 0.3 eV too low above 5 eV. Those tests extrapolated the basis, where this calculation takes the DFT code's correction for it, and their errors needn't hold where compact d or f levels form a band edge. None of these tests had the self-energy's off-diagonal terms. The DFT code calculates the quasiparticle levels and solves the equation. Our own scripts extrapolate both in k-points, apply the DFT code's correction for the incomplete basis and the effect of its off-diagonal terms, subtract the binding from the gap, and use the Wannier–Mott formula for an exciton that is too wide.", "caveats": ["No parameter was fitted to measurement, but r²SCAN is G₀W₀'s usual start here because it came nearest to measured gaps in tests, which may have included this crystal."]}, "caution": "Some of these results are doubtful; see the notes after them.", "values": {"optical_gap_by_G₀W₀_and_the_Bethe–Salpeter_equation_in_eV": "3.98 (estimated for the indirect exciton, with the direct one at 4.16 eV)", "energy_of_the_lowest_direct_exciton_by_G₀W₀_and_the_Bethe–Salpeter_equation_in_eV": 4.16, "excess_of_the_least_direct_gap_over_the_band_gap_by_G₀W₀_before_the_exciton_in_eV": 0.18, "binding_energy_of_the_exciton_that_the_optical_gap_counts_in_eV": 0.37, "band_gap_by_G₀W₀_before_the_exciton_in_eV": 4.35, "is_found_to_have_a_dark_or_weak_lowest_exciton_with_no_bright_line_within_0.4_eV_(counted_as_no_if_its_brightness_isn't_calculated)": false}, "structure": {"cell": {"a": 10.831, "b": 11.009, "c": 4.903}, "sites": [["Bi", "4c", 0.0155, 0.1873, 0.0023], ["Bi", "4c", 0.1801, 0.5326, 0], ["Zn", "4c", 0.2411, 0.2597, 0.5111], ["B", "4c", 0.015, 0.6271, 0.4575], ["B", "4c", 0.1159, 0.9802, 0.4974], ["O", "2a", 0, 0, 0.622], ["O", "2b", 0, 0.5, 0.3675], ["O", "4c", 0.0212, 0.6411, 0.7533], ["O", "4c", 0.0861, 0.2981, 0.3336], ["O", "4c", 0.1306, 0.672, 0.3158], ["O", "4c", 0.1346, 0.0234, 0.2424], ["O", "4c", 0.198, 0.9158, 0.6453], ["O", "4c", 0.2, 0.175, 0.8443]], "relaxed_in": "r²SCAN", "starting_structure": "a measured one from the Crystallography Open Database"}, "notes_on_the_results": {"notes": ["Optical gap by G₀W₀ and the Bethe–Salpeter equation, in the DFT code, from r²SCAN's states on its structure from r²SCAN. Spin–orbit coupling, phonons and the ions' screening are left out. G₀W₀'s gap includes the effect of the self-energy's off-diagonal terms.", "Band gap by G₀W₀: 4.35 eV, indirect, from Γ to the zone-boundary point k = (0, 0, 0.5). The least direct gap is 4.53 eV, at the zone-boundary point k = (0, 0, 0.5). Here k is in the reciprocal axes of the conventional cell. The band gap includes +0.52 eV from the DFT code's correction for its incomplete basis, and −0.01 eV from the self-energy's off-diagonal terms, which let the bands mix. The exciton's binding energy is calculated without either.", "On r²SCAN's bands, all moved by one shift, the equation binds the lowest singlet exciton by 0.38 eV below the least direct gap, with an electronic permittivity of 3.92 in the random-phase approximation, after numerical corrections to the 0.47 and 0.40 eV that meshes of 16 and 32 k-points give. On G₀W₀'s own levels, by a run on a coarse mesh, that becomes 0.37 eV.", "The lowest singlet is dark or weak. It sets the optical gap all the same, since it can still absorb a little, by itself or with a phonon. No bright line lies below the direct gap.", "Optical gap: 3.98 eV, with a numerical error of about 0.25 eV. That error's share from the basis isn't measured for this crystal, but is taken as 40% of G₀W₀'s correction for it, and at least 0.25 eV. The optical gap is an estimate of the indirect exciton's energy. Only the direct exciton is calculated, which lies at 4.16 eV, and the indirect one is taken to be bound as strongly. A compact exciton gains less from an indirect gap, so the real edge may lie somewhat higher. Light makes an indirect exciton only with a phonon, so absorption begins weakly.", "Where r²SCAN mixes Zn's filled 3d levels into the valence top, the off-diagonal terms can undo part of that and raise the top, though no second code has checked by how much. Any remark on the bands' order is for the states before they mix.", "The compact d levels of Zn converge very slowly with the basis in GW, so where they form a band edge, the gap rests on the DFT code's correction for that basis, and may be off by a few tenths of an eV. But its accuracy isn't established for Zn, where the error may be larger. Spin–orbit coupling narrows r²SCAN's gap by 0.29 eV, which isn't included.", "The self-energy's off-diagonal terms, which G₀W₀ usually leaves out, are included here. They change its band gap by −0.01 eV, and that figure may be off by an amount that isn't measured for this crystal."], "on_the_method": {"caveats": ["The optical gap is an estimate of the indirect exciton's energy.", "The compact d levels of Zn converge very slowly with the basis in GW, so where they form a band edge, the gap rests on the DFT code's correction for that basis, and may be off by a few tenths of an eV. But its accuracy isn't established for Zn, where the error may be larger.", "The self-energy's off-diagonal terms, which G₀W₀ usually leaves out, are included here. They change its band gap by −0.01 eV, and that figure may be off by an amount that isn't measured for this crystal."], "uncertainty_of_the_calculation": {"optical gap": "0.25 eV"}}}, "run_times": {"this_calculation": ["G₀W₀@r²SCAN quasiparticle energies with their ground state, 2 runs (48 atoms, 1,507 bands, 100 eV screening cutoff): 5.8 min (4 k-points) and 46 min (8 k-points) on 16 vCPUs.", "G₀W₀@r²SCAN quasiparticle energies without the basis correction, with their ground state (48 atoms, 8 k-points, 1,507 bands, 100 eV screening cutoff): 2.1 min on 16 vCPUs (Intel Xeon).", "G₀W₀@r²SCAN quasiparticle energies with the basis correction, with their ground state (48 atoms, 8 k-points, 937 bands, 101 eV screening cutoff): 4.7 min on 16 vCPUs (Intel Xeon).", "G₀W₀@r²SCAN quasiparticle energies with the basis correction and off-diagonal terms, with their ground state (48 atoms, 8 k-points, 937 bands, 101 eV screening cutoff): 2.8 min on 16 vCPUs (Intel Xeon).", "r²SCAN single point with band energies, 2 runs (48 atoms, 16 k-points): 46 s (bands at 2 k-points) and 50 s (bands at 3 k-points) on 4 vCPUs (AMD EPYC).", "r²SCAN single point with band energies, 3 runs (48 atoms, 72 k-points): from 57 s (bands at 10 k-points) to 1.7 min (bands at 53 k-points) on 16 vCPUs, summing to 3.6 min.", "r²SCAN DFPT permittivity and Born charges with their ground state (48 atoms, 24 k-points, 96-point k-mesh for the field's response in a reduced basis): 12 min on 16 vCPUs (AMD EPYC).", "BSE@r²SCAN singlet and triplet excitons with their ground state and RPA screening, 4 runs (48 atoms, 37 valence and 7 conduction bands, 469 empty bands in the screening, 50 eV screening cutoff): from 2.8 min (8 k-points) to 17 min (32 k-points) on 16 vCPUs, summing to 34 min.", "BSE@r²SCAN singlet and triplet excitons with their ground state and RPA screening (48 atoms, 8 k-points, 102 valence and 39 conduction bands, 1,532 empty bands in the screening, 110 eV screening cutoff): 35 min on 32 vCPUs (Intel Xeon).", "BSE@G₀W₀@r²SCAN singlet exciton with its quasiparticle energies and ground state (48 atoms, 16 k-points, 37 valence and 7 conduction bands, 1,327 empty bands in the screening, 100 eV screening cutoff): 1.9 h on 16 vCPUs (AMD EPYC).", "r²SCAN+SOC single point with band energies (48 atoms, 16 k-points, with a search for the band edges over many further k-points): 40 min on 16 vCPUs (AMD EPYC).", "Together these used 90 vCPU-hours."]}}